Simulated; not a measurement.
{"material": "amorphous Si₀.₉Y₀.₁O₁.₉₅ on monolayer WS₂", "family": "amorphous insulators on monolayer channels", "design": {"channel": "WS2", "host": "Si", "guest": "Y", "share": 0.1, "nitrogen": 0}, "what": "one periodic stack of amorphous Si₀.₉Y₀.₁O₁.₉₅ and monolayer WS₂, with two interfaces", "formula": "W12Y4H8O86S24Si38", "method": "A stack is periodic, with one perfect trigonal prismatic sheet of 12 formula units between the two faces of a film of the insulator. The film was melted and quenched alone by the learned potential PET-MAD, with every mass set to 25 u, and four hydrogens on each face, which extra anions balance (two H₂O in an oxide). Restraints kept it within 21 Å, the anions apart, and each hydrogen on an anion near its face. That potential, with D3's dispersion, laid the sheet on the film and set the stack's height. Then r²SCAN+rVV10 relaxed its atoms for up to about eight steps at Γ, and r²SCAN at one other k-point lined up the sheet and the film's middle by the potentials at their atoms. The insulator's edges are medians over 6 cells of the glass alone, which PET-MAD quenched and r²SCAN relaxed. They are from PBE0 with 1/ε∞ of exact exchange, in one snapshot of PET-MAD's zero-point and 300 K vibrations. The sheet is cut from the 2H crystal, as r²SCAN+rVV10 relaxes that. Its edges are the free sheet's in HSE06, each moved as spin–orbit coupling moves r²SCAN's. The code is our DFT code, but for the crystal, the spin–orbit shifts and the glass's ε∞, which are VASP's.", "check_against_measurements": {"summary": "This method failed its check, against 20 barriers for holes by photoemission on MoS₂ and WS₂ of one or more layers. A change of insulator was 1.31 eV off (root mean square), where 0.5 was allowed and predicting no change gives 1.28. The values were 1.0 eV off, and the worst, one each of TiO₂ and ZnO, 2.5 eV. Three changes of channel on silica were 0.95 eV off, against 0.57. Six conduction edges by internal photoemission were from 0.4 eV too low to 1.4 eV too high. These figures are from before hydrogen was tethered to the anions in the melt. The channel's gap, which the barrier for electrons subtracts, is unchecked, as are the density, the permittivity and the bonds.", "properties": {}}, "caveats": ["The barriers rest on the dipoles of the film's faces, which the potential and the assumed amount of hydrogen set, and the standard errors leave that out. The potential feels no long-range field, and nothing keeps a film unpolarised. So a stack's barriers are for the film's middle, between faces whose own can differ by 2 eV. An insulator that is grown on a sheet may meet it quite differently, and its screening of the sheet's gap isn't included.", "A stack has a gap if r²SCAN gives it over 0.3 eV at its one k-point. The others are averaged in, and the mean is unsound if they are the majority.", "By our own rule, a cell is partly crystallised if its cations' strongest Bragg peak is over half a perfect crystal's. Glassy ones have 0.15 to 0.4 of it, and some lie between.", "The hybrid's gaps of these glasses can miss those of real films by about 2 eV either way. Silica's is 9.9 eV against a measured 8.9 (Afanas'ev and Stesmans, 2000).", "The quick quench leaves defects in some films, such as molecules of water, or silicon with under four anions."], "against_photoemission": "This very pair wasn't compared. In the check's SiO₂ on monolayer WS₂, the barrier for holes is 0.97 eV above one group's measured value. In the check's SiO₂ on multilayer WS₂, the insulator's conduction edge over the channel's valence edge is 0.59 eV above one group's measured value, and the barrier for holes is 0.85 eV above one group's measured value. This design may miss by another amount.", "this_stack": {"electron_barrier_ev": 3.313, "hole_barrier_ev": 3.459, "r2scan_gap_at_one_k_point_ev": 2.373}, "mean_of_all_stacks": {"electron_barrier_ev": 2.53, "hole_barrier_ev": 4.235, "percent_with_a_gap": 100.0}, "partly_crystallised": false, "strongest_bragg_peak_of_the_cations": 0.175, "closest_pair_across_without_hydrogen": {"atoms": "S–O", "angstrom": 2.84}, "hydrogens_on_no_anion": 0, "oxygens_with_two_or_more_hydrogens": 1, "silicons_with_under_four_anions": 0, "quench_ps": 13.8, "structure_from_learned_potential": {"lattice_angstrom": [[10.97, 0.0, 0.0], [-5.485, 9.5, 0.0], [0.0, 0.0, 27.982]], "sites_fractional": [["W", 0.1576, 0.6472, 0.0513], ["S", 0.8258, 0.3156, 0.995], ["S", 0.8225, 0.3131, 0.1065], ["W", 0.3247, 0.9794, 0.0517], ["S", 0.9908, 0.6475, 0.9957], ["S", 0.9905, 0.6465, 0.1073], ["W", 0.1576, 0.1467, 0.052], ["S", 0.8223, 0.8136, 0.9962], ["S", 0.8236, 0.814, 0.1075], ["W", 0.3242, 0.4796, 0.0513], ["S", 0.9915, 0.1474, 0.9962], ["S", 0.9909, 0.148, 0.1076], ["W", 0.4907, 0.813, 0.0507], ["S", 0.1571, 0.4797, 0.9955], ["S", 0.1578, 0.4806, 0.1067], ["W", 0.4905, 0.3139, 0.0511], ["S", 0.1575, 0.9782, 0.9973], ["S", 0.1581, 0.9802, 0.1077], ["W", 0.656, 0.6464, 0.0518], ["S", 0.3231, 0.3121, 0.9957], ["S", 0.3245, 0.3138, 0.1072], ["W", 0.8239, 0.9811, 0.0517], ["S", 0.4901, 0.6455, 0.9952], ["S", 0.49, 0.6475, 0.1071], ["W", 0.6585, 0.1474, 0.05], ["S", 0.324, 0.8137, 0.9953], ["S", 0.3251, 0.8137, 0.107], ["W", 0.824, 0.4804, 0.0513], ["S", 0.4892, 0.1467, 0.995], ["S", 0.4935, 0.1475, 0.1058], ["W", 0.9903, 0.813, 0.0519], ["S", 0.6572, 0.4808, 0.9957], ["S", 0.657, 0.4796, 0.1072], ["W", 0.9901, 0.3135, 0.0514], ["S", 0.6584, 0.9793, 0.9944], ["S", 0.6564, 0.981, 0.1064], ["Si", 0.8787, 0.2548, 0.4255], ["Si", 0.7914, 0.4528, 0.4735], ["O", 0.2337, 0.481, 0.6345], ["O", 0.3662, 0.3783, 0.36], ["O", 0.3334, 0.5966, 0.38], ["O", 0.7728, 0.9831, 0.3468], ["O", 0.5631, 0.2961, 0.5955], ["O", 0.3072, 0.5837, 0.8339], ["Si", 0.3572, 0.9771, 0.8374], ["Si", 0.0308, 0.9688, 0.2868], ["O", 0.8464, 0.0539, 0.5597], ["O", 0.9856, 0.806, 0.2822], ["O", 0.415, 0.5345, 0.2955], ["Si", 0.5709, 0.648, 0.5703], ["O", 0.758, 0.4999, 0.423], ["O", 0.0204, 0.4772, 0.6789], ["O", 0.8787, 0.3111, 0.7931], ["Si", 0.6224, 0.2677, 0.8571], ["O", 0.0049, 0.228, 0.4414], ["O", 0.9047, 0.3208, 0.3718], ["O", 0.9535, 0.8452, 0.8993], ["O", 0.6476, 0.3423, 0.5037], ["O", 0.7763, 0.3801, 0.7174], ["O", 0.0514, 0.363, 0.8625], ["O", 0.6464, 0.3178, 0.8015], ["O", 0.8979, 0.8549, 0.5973], ["O", 0.4505, 0.3077, 0.2805], ["O", 0.2006, 0.9243, 0.3604], ["O", 0.6347, 0.981, 0.2711], ["Si", 0.3738, 0.6268, 0.6512], ["O", 0.1043, 0.6548, 0.3492], ["O", 0.9195, 0.7785, 0.384], ["O", 0.3463, 0.3288, 0.7202], ["O", 0.282, 0.3589, 0.8775], ["Si", 0.7968, 0.0324, 0.2909], ["O", 0.1401, 0.3985, 0.3229], ["O", 0.7073, 0.6874, 0.8482], ["Si", 0.2429, 0.8028, 0.3557], ["O", 0.309, 0.0349, 0.7914], ["Si", 0.1028, 0.2789, 0.4891], ["O", 0.8924, 0.2029, 0.2879], ["Y", 0.7461, 0.8844, 0.8852], ["O", 0.5719, 0.8276, 0.4029], ["Si", 0.2059, 0.4147, 0.8393], ["O", 0.3355, 0.7513, 0.6523], ["O", 0.5101, 0.6804, 0.6175], ["Si", 0.8926, 0.2166, 0.5679], ["O", 0.3812, 0.8493, 0.8221], ["O", 0.0741, 0.0064, 0.8268], ["O", 0.7716, 0.287, 0.877], ["O", 0.57, 0.0435, 0.3523], ["O", 0.1985, 0.9578, 0.5199], ["O", 0.562, 0.7606, 0.7956], ["Si", 0.8872, 0.4994, 0.6805], ["Si", 0.098, 0.004, 0.4918], ["O", 0.1408, 0.1618, 0.5074], ["O", 0.8962, 0.9822, 0.2643], ["Si", 0.8423, 0.9062, 0.5539], ["O", 0.5596, 0.5303, 0.7661], ["O", 0.388, 0.6837, 0.4709], ["O", 0.0184, 0.3092, 0.5307], ["Y", 0.9083, 0.6274, 0.3266], ["O", 0.3114, 0.8072, 0.5564], ["O", 0.0687, 0.8311, 0.7626], ["O", 0.8025, 0.4822, 0.6302], ["Si", 0.3252, 0.9639, 0.5527], ["Si", 0.1081, 0.9732, 0.8797], ["O", 0.3581, 0.8347, 0.3119], ["Si", 0.4804, 0.483, 0.7147], ["Si", 0.6367, 0.4438, 0.6231], ["O", 0.1848, 0.3352, 0.7886], ["O", 0.5224, 0.5508, 0.4521], ["O", 0.0434, 0.0251, 0.3422], ["O", 0.9333, 0.9023, 0.507], ["O", 0.5723, 0.365, 0.886], ["Y", 0.9228, 0.6817, 0.5748], ["O", 0.9176, 0.6514, 0.6991], ["Si", 0.4425, 0.745, 0.8357], ["Si", 0.4836, 0.4375, 0.3155], ["O", 0.2914, 0.9602, 0.6109], ["O", 0.9614, 0.2715, 0.6202], ["O", 0.7364, 0.1005, 0.4255], ["O", 0.1893, 0.0733, 0.2644], ["O", 0.4774, 0.088, 0.5363], ["O", 0.7526, 0.2303, 0.5627], ["O", 0.9325, 0.449, 0.29], ["O", 0.3266, 0.8192, 0.406], ["Si", 0.1862, 0.2633, 0.7381], ["O", 0.227, 0.9256, 0.8764], ["O", 0.6466, 0.5334, 0.332], ["O", 0.0873, 0.6854, 0.6147], ["O", 0.1448, 0.1047, 0.9135], ["O", 0.7998, 0.7523, 0.7609], ["Si", 0.8852, 0.2555, 0.8476], ["Si", 0.1482, 0.9938, 0.7782], ["O", 0.2462, 0.4143, 0.4744], ["Si", 0.5011, 0.982, 0.2996], ["Si", 0.6602, 0.9899, 0.383], ["O", 0.0913, 0.2873, 0.6999], ["O", 0.8805, 0.5632, 0.7868], ["O", 0.1083, 0.9981, 0.4348], ["Si", 0.974, 0.3441, 0.32], ["O", 0.5251, 0.7942, 0.8856], ["O", 0.867, 0.3599, 0.4616], ["O", 0.9876, 0.3872, 0.2058], ["Si", 0.2515, 0.7914, 0.6127], ["Si", 0.078, 0.3786, 0.657], ["O", 0.4269, 0.5932, 0.7013], ["O", 0.4354, 0.5423, 0.54], ["O", 0.679, 0.7866, 0.5411], ["Si", 0.6558, 0.6804, 0.7939], ["Si", 0.613, 0.2391, 0.5487], ["O", 0.5725, 0.4643, 0.6722], ["Si", 0.3588, 0.1527, 0.2562], ["Si", 0.7975, 0.3926, 0.7748], ["Si", 0.0655, 0.9301, 0.3822], ["O", 0.8857, 0.582, 0.5082], ["Si", 0.4023, 0.7299, 0.4162], ["Si", 0.9137, 0.6999, 0.7532], ["O", 0.4978, 0.1053, 0.8611], ["O", 0.6604, 0.5693, 0.5862], ["O", 0.3709, 0.1711, 0.1983], ["Si", 0.4004, 0.5448, 0.484], ["Si", 0.3019, 0.4781, 0.3408], ["O", 0.1322, 0.0965, 0.7414], ["O", 0.8386, 0.0933, 0.8559], ["O", 0.4466, 0.0744, 0.2716], ["Y", 0.6888, 0.6395, 0.4052], ["H", 0.9809, 0.2984, 0.2134], ["H", 0.064, 0.4336, 0.1831], ["H", 0.462, 0.1986, 0.1851], ["H", 0.95, 0.4428, 0.2555], ["H", 0.6284, 0.4648, 0.8792], ["H", 0.9099, 0.76, 0.88], ["H", 0.378, 0.38, 0.8729], ["H", 0.1925, 0.2002, 0.8994]]}, "structure_after_r2scan": {"lattice_angstrom": [[10.97, 0.0, 0.0], [-5.485, 9.5, 0.0], [0.0, 0.0, 27.982]], "sites_fractional": [["W", 0.1538, 0.628, 0.051], ["S", 0.8216, 0.2954, 0.9946], ["S", 0.8185, 0.2925, 0.1068], ["W", 0.3205, 0.9601, 0.0513], ["S", 0.9866, 0.628, 0.9952], ["S", 0.9871, 0.6267, 0.1075], ["W", 0.1538, 0.1273, 0.0516], ["S", 0.818, 0.7934, 0.9961], ["S", 0.8197, 0.794, 0.108], ["W", 0.3209, 0.461, 0.051], ["S", 0.9865, 0.1272, 0.9957], ["S", 0.9873, 0.1283, 0.1078], ["W", 0.4869, 0.7936, 0.0506], ["S", 0.1536, 0.4607, 0.9949], ["S", 0.1545, 0.4614, 0.1067], ["W", 0.487, 0.2942, 0.0511], ["S", 0.153, 0.959, 0.9965], ["S", 0.1542, 0.9605, 0.1079], ["W", 0.6525, 0.6269, 0.0519], ["S", 0.3204, 0.2938, 0.9954], ["S", 0.3206, 0.2951, 0.1072], ["W", 0.8203, 0.9612, 0.0519], ["S", 0.4874, 0.6267, 0.9948], ["S", 0.4859, 0.6277, 0.1074], ["W", 0.6543, 0.1276, 0.05], ["S", 0.3202, 0.7942, 0.9947], ["S", 0.3209, 0.7938, 0.1071], ["W", 0.8203, 0.4606, 0.0512], ["S", 0.486, 0.1274, 0.9946], ["S", 0.4892, 0.1273, 0.1063], ["W", 0.9866, 0.7936, 0.0519], ["S", 0.6538, 0.4616, 0.9955], ["S", 0.6534, 0.4599, 0.1076], ["W", 0.9865, 0.2941, 0.0512], ["S", 0.6553, 0.96, 0.9943], ["S", 0.6526, 0.9612, 0.1069], ["Si", 0.8783, 0.258, 0.4263], ["Si", 0.7932, 0.4607, 0.4724], ["O", 0.2348, 0.4878, 0.6333], ["O", 0.3632, 0.3798, 0.3617], ["O", 0.3337, 0.6001, 0.3811], ["O", 0.7744, 0.9852, 0.3482], ["O", 0.5675, 0.3077, 0.5943], ["O", 0.308, 0.5876, 0.833], ["Si", 0.3579, 0.9816, 0.8361], ["Si", 0.0299, 0.9677, 0.2886], ["O", 0.8482, 0.0638, 0.5584], ["O", 0.9821, 0.8038, 0.2867], ["O", 0.4131, 0.5355, 0.2969], ["Si", 0.5738, 0.6563, 0.5702], ["O", 0.7652, 0.5106, 0.4212], ["O", 0.0248, 0.4871, 0.6784], ["O", 0.8807, 0.3173, 0.7908], ["Si", 0.6231, 0.2721, 0.855], ["O", 0.0063, 0.2337, 0.4421], ["O", 0.9017, 0.3215, 0.3725], ["O", 0.9563, 0.8539, 0.8986], ["O", 0.6474, 0.3505, 0.5017], ["O", 0.7783, 0.3877, 0.7154], ["O", 0.0519, 0.3662, 0.8606], ["O", 0.6456, 0.3191, 0.799], ["O", 0.8979, 0.8644, 0.5971], ["O", 0.4468, 0.3073, 0.2826], ["O", 0.2034, 0.9293, 0.3619], ["O", 0.6345, 0.9805, 0.2727], ["Si", 0.3746, 0.6328, 0.6507], ["O", 0.1056, 0.6587, 0.3522], ["O", 0.9222, 0.7863, 0.3867], ["O", 0.3459, 0.3321, 0.7174], ["O", 0.2824, 0.3619, 0.876], ["Si", 0.7972, 0.0329, 0.2921], ["O", 0.1388, 0.4008, 0.3243], ["O", 0.7042, 0.6874, 0.8467], ["Si", 0.2445, 0.8069, 0.3575], ["O", 0.31, 0.0402, 0.7902], ["Si", 0.1045, 0.2856, 0.4896], ["O", 0.8916, 0.2036, 0.2888], ["Y", 0.7468, 0.8885, 0.8813], ["O", 0.5729, 0.8299, 0.4039], ["Si", 0.2071, 0.4183, 0.8379], ["O", 0.3372, 0.7581, 0.6521], ["O", 0.5115, 0.6877, 0.6171], ["Si", 0.894, 0.2264, 0.5671], ["O", 0.3811, 0.8532, 0.8207], ["O", 0.0804, 0.0201, 0.8272], ["O", 0.773, 0.2924, 0.8745], ["O", 0.5722, 0.0465, 0.3536], ["O", 0.1957, 0.962, 0.5218], ["O", 0.5616, 0.7643, 0.794], ["Si", 0.8913, 0.5089, 0.6795], ["Si", 0.0981, 0.0104, 0.4927], ["O", 0.1387, 0.1669, 0.5091], ["O", 0.8962, 0.9821, 0.2658], ["Si", 0.8422, 0.9151, 0.5536], ["O", 0.5573, 0.5316, 0.765], ["O", 0.3897, 0.6868, 0.4721], ["O", 0.0219, 0.3203, 0.5306], ["Y", 0.9061, 0.6246, 0.3318], ["O", 0.3165, 0.8174, 0.5563], ["O", 0.0657, 0.8361, 0.7649], ["O", 0.8078, 0.4933, 0.629], ["Si", 0.3273, 0.9727, 0.5532], ["Si", 0.1121, 0.981, 0.8796], ["O", 0.3588, 0.8369, 0.3137], ["Si", 0.48, 0.4866, 0.7134], ["Si", 0.6423, 0.4548, 0.6222], ["O", 0.1881, 0.341, 0.7868], ["O", 0.5259, 0.556, 0.4524], ["O", 0.0461, 0.0302, 0.3433], ["O", 0.9325, 0.9076, 0.5068], ["O", 0.5735, 0.3704, 0.8833], ["Y", 0.9287, 0.6953, 0.5734], ["O", 0.9218, 0.6605, 0.6987], ["Si", 0.4422, 0.7489, 0.8343], ["Si", 0.4809, 0.4379, 0.3172], ["O", 0.2948, 0.9682, 0.6113], ["O", 0.9609, 0.2805, 0.6195], ["O", 0.738, 0.1021, 0.427], ["O", 0.1882, 0.0689, 0.2654], ["O", 0.4773, 0.0982, 0.5357], ["O", 0.7539, 0.2396, 0.561], ["O", 0.9317, 0.4514, 0.2919], ["O", 0.329, 0.8239, 0.4076], ["Si", 0.1868, 0.2676, 0.7365], ["O", 0.2277, 0.9297, 0.8749], ["O", 0.6435, 0.536, 0.3339], ["O", 0.0901, 0.6942, 0.6134], ["O", 0.1518, 0.1107, 0.9144], ["O", 0.797, 0.7555, 0.7594], ["Si", 0.8862, 0.2606, 0.8451], ["Si", 0.1489, 0.0009, 0.7782], ["O", 0.25, 0.4173, 0.4743], ["Si", 0.5021, 0.9838, 0.3011], ["Si", 0.6619, 0.9925, 0.3842], ["O", 0.0918, 0.2931, 0.6986], ["O", 0.878, 0.5669, 0.7858], ["O", 0.1139, 0.0068, 0.4359], ["Si", 0.9725, 0.3447, 0.3208], ["O", 0.5273, 0.7996, 0.8837], ["O", 0.866, 0.3644, 0.4616], ["O", 0.9833, 0.3934, 0.2065], ["Si", 0.2546, 0.7993, 0.6125], ["Si", 0.0793, 0.3862, 0.6563], ["O", 0.4271, 0.5979, 0.7006], ["O", 0.4393, 0.5459, 0.5403], ["O", 0.6786, 0.7961, 0.5408], ["Si", 0.6534, 0.6822, 0.7923], ["Si", 0.6147, 0.2494, 0.5473], ["O", 0.5762, 0.473, 0.6711], ["Si", 0.358, 0.1525, 0.2577], ["Si", 0.7975, 0.397, 0.7729], ["Si", 0.0688, 0.9365, 0.3836], ["O", 0.8857, 0.5881, 0.5079], ["Si", 0.4032, 0.733, 0.4174], ["Si", 0.9128, 0.7052, 0.753], ["O", 0.4986, 0.1098, 0.8597], ["O", 0.6666, 0.5812, 0.5856], ["O", 0.3719, 0.1729, 0.2], ["Si", 0.4034, 0.5483, 0.4845], ["Si", 0.3005, 0.48, 0.3422], ["O", 0.1315, 0.1006, 0.7404], ["O", 0.8384, 0.0977, 0.8529], ["O", 0.4484, 0.077, 0.2735], ["Y", 0.6903, 0.6493, 0.4053], ["H", 0.967, 0.2997, 0.2123], ["H", 0.0739, 0.4427, 0.191], ["H", 0.4656, 0.2135, 0.1874], ["H", 0.9468, 0.4454, 0.2572], ["H", 0.6288, 0.4704, 0.8763], ["H", 0.9189, 0.7627, 0.8833], ["H", 0.3796, 0.3858, 0.8724], ["H", 0.1973, 0.2062, 0.9003]]}, "definitions": "The barrier for holes is the channel's valence edge less the insulator's, and that for electrons is the insulator's conduction edge less the channel's. By our own rule, the glass's valence edge passes over one filled level for every 20 anions, which in oxides usually puts it 0.2 to 0.7 eV under the highest, and with nitrogen can put it further. Its conduction edge passes over up to as many empty levels that are spread over fewer than ten atoms.", "run_times": ["r²SCAN and HSE06 on the channel in our DFT code, 2 runs (3 to 12 atoms): 22 to 28 s each on 16 vCPUs (AMD EPYC, Intel Xeon).", "melt, quench and vibrations of the glass with PET-MAD, 6 runs (115 atoms): 2,351 to 2,452 s each on 4 vCPUs (AMD EPYC).", "r²SCAN relaxation of the glass in our DFT code, 6 runs (115 atoms): 103 to 440 s each on 16 vCPUs (AMD EPYC).", "levels of the glass in our DFT code, once with HSE06 and twice with dielectric-dependent PBE0, 6 runs (115 atoms): 226 to 365 s each on 16 vCPUs (AMD EPYC).", "melt and quench of the film with PET-MAD, 16 runs (136 atoms): 874 to 1,687 s each on 4 vCPUs (AMD EPYC, Intel Xeon).", "relaxation of the sheet on the film with PET-MAD and D3, 16 runs (172 atoms): 528 to 1,140 s each on 4 vCPUs (AMD EPYC).", "r²SCAN+rVV10 relaxation of the stack in our DFT code, 16 runs (172 atoms): 67 to 149 s each on 16 vCPUs (AMD EPYC, Intel Xeon)."]}